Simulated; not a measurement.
{"formula": "Sr4MnTiO8", "space_group": "Cmmm", "property": "relaxed structure and formation energy", "method": {"name": "r²SCAN+U (U = 1.7 eV on Mn and 1.4 eV on Ti)", "program": "dft", "known_error": "On oxides and halides with a U in our tests, it missed measured formation enthalpies by 0.03 eV per atom and volumes by 1% on average. Its competing phases and elements may have used any of our builds. Put on one zero, their energies agreed within 0.13 meV per atom in nine of ten, but about one magnetic run in fifty ended in another state."}, "notes": ["A learned potential took the relaxation's first steps, and DFT finished it. No distortion of lower symmetry was looked for, except any that an order of spins or orbitals brings, so the crystal may be unstable against one.", "The hull is built from a list of measured and predicted phases of these elements, in the same method. Most of those were relaxed by a learned potential and then loosely by DFT, which in a few left the potential's cell as it was.", "The energies of the metals with a U, and of O₂, F₂ and Cl₂, each have a shift that is fitted to measured formation enthalpies.", "A label such as Sr1 counts that element's sites, in the structure's order.", "The formation energy is relative to fcc Sr (ferromagnetic in r²SCAN, unlike the real metal; the moments lower that metal by about 8 meV per Sr atom), Mn's fitted energy, Ti's fitted energy and O₂'s fitted energy.", "Our list of phases has no other structure of this formula, so none was compared.", "Its gap is called direct or indirect in the zone of the magnetic cell, which is twice as large as the crystal's primitive cell and folds its bands.", "In our tests on oxides, the gap in r²SCAN with a U missed measured ones by 0.5 eV on average, and was about as often too wide as too narrow.", "r²SCAN+U can choose the wrong magnetic order, or give one to a crystal that really has none."], "structure": {"cell": {"a": 5.424, "b": 12.557, "c": 5.423}, "sites": [["Sr", "4i", 0, 0.3544, 0], ["Sr", "4j", 0, 0.1445, 0.5], ["Mn", "2a", 0, 0, 0], ["Ti", "2c", 0.5, 0, 0.5], ["O", "4i", 0, 0.1553, 0], ["O", "4j", 0, 0.342, 0.5], ["O", "8o", 0.2466, 0, 0.2461]], "relaxed_in": "r²SCAN+U (U = 1.7 eV on Mn and 1.4 eV on Ti)", "before_relaxation": {"source": "a calculated one, made by putting other elements into a structure from the Materials Project or the Crystallography Open Database and relaxing it with the learned potential PET-OMat", "space_group": "Cmmm", "cell": {"a": 5.481, "b": 12.674, "c": 5.478}, "sites": [["Sr", "4i", 0, 0.3547, 0], ["Sr", "4j", 0, 0.1447, 0.5], ["Mn", "2a", 0, 0, 0], ["Ti", "2c", 0.5, 0, 0.5], ["O", "4i", 0, 0.1563, 0], ["O", "4j", 0, 0.342, 0.5], ["O", "8o", 0.2471, 0, 0.2466]]}}, "values": {"formation_energy_eV_per_atom": -3.066, "energy_above_hull_meV_per_atom": 0, "band_gap_eV": 2.13, "gap_is_direct": true, "least_direct_gap_eV": 2.13, "density_g_per_cm3": 5.23, "volume_Å3_per_atom": 13.19, "magnetic_order": "antiferromagnetic", "kind_of_order_is_decided_in_this_method": true, "net_moment_μB_per_formula_unit": 0.0, "dimensions_of_bonding": 3, "is_polar": false, "nearest_neighbours_Å": {"Mn–O": 1.89, "Ti–O": 1.95, "Sr–O": 2.48}, "neighbours": {"Sr1 and Sr2": "9 O at 2.48 to 2.72 Å", "Mn": "6 O (4 at 1.89 and 2 at 1.95 Å) [MnO₆ octahedron]", "Ti": "6 O (4 at 1.95 and 2 at 1.98 Å) [TiO₆ octahedron]", "O1": "1 Mn at 1.95 Å and 5 Sr (1 at 2.50 and 4 at 2.71 Å)", "O2": "1 Ti at 1.98 Å and 5 Sr (1 at 2.48 and 4 at 2.72 Å)", "O3": "1 Mn at 1.89 Å, 1 Ti at 1.95 Å (Mn–O–Ti 180°) and 4 Sr (2 at 2.64 and 2 at 2.65 Å)"}, "shortest_distances_of_other_pairs_Å": {"Sr–Mn": 3.26, "Sr–Ti": 3.26, "Sr–Sr": 3.63, "Mn–Ti": 3.83}, "lowest_mixture_of_other_formulas": [{"formula": "Sr2MnO4", "space_group": "I4/mmm", "share_of_atoms": 0.5, "formation_energy_eV_per_atom": -2.74, "structure_is_from": "the Materials Project"}, {"formula": "Sr2TiO4", "space_group": "I4/mmm", "share_of_atoms": 0.5, "formation_energy_eV_per_atom": -3.37, "structure_is_from": "the Materials Project"}], "energy_above_that_mixture_meV_per_atom": -11}, "notes_on_the_results": {"notes": ["Through its 9 O, Sr1 shares faces with 5 Sr, 2 Mn and 2 Ti, edges with 4 Sr, and corners with 8 Sr and 1 Mn. Through its 9 O, Sr2 shares faces with 5 Sr, 2 Mn and 2 Ti, edges with 4 Sr, and corners with 8 Sr and 1 Ti. Through its 6 O, Mn shares faces with 8 Sr, and corners with 2 Sr and 4 Ti. Through its 6 O, Ti shares faces with 8 Sr, and corners with 2 Sr and 4 Mn.", "Occupations of the d shells' natural orbitals, out of 1 for each spin, with U = 1.7 eV on Mn and 1.4 eV on Ti: Mn, majority 0.99 × 3, 0.50, 0.44 and minority 0.33, 0.31, 0.14 × 3; Ti, 0.30, 0.27, 0.19 × 3 in both spins."]}, "run_times": {"relaxation_and_ground_state": ["r²SCAN+U single point, 12 runs: from 7 s (14 atoms, 75 k-points, light settings) to 51 s (28 atoms, 128 k-points, spin-polarised) on 4 vCPUs (AMD EPYC), summing to 3.3 min.", "r²SCAN+U single point, 4 runs (28 atoms, spin-polarised, light settings): from 11 s (36 k-points) to 12 s (48 k-points) on 16 vCPUs (AMD EPYC), summing to 46 s.", "r²SCAN+U relaxation (14 atoms, 75 k-points, spin-polarised, 5 steps): 39 s on 4 vCPUs (Intel Xeon Platinum 8259CL).", "r²SCAN+U single point with band energies (28 atoms, 128 k-points, bands at 47 k-points, spin-polarised): 94 s on 4 vCPUs (Intel Xeon 6975P-C).", "r²SCAN+U single point with band energies (28 atoms, 128 k-points, bands at 11 k-points, spin-polarised): 4 s on one H100 GPU.", "Together these used 34 vCPU-minutes and 4 s of an H100."]}}